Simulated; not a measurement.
{"formula": "Ag2AuPSe4", "space_group": "I-4", "property": "refractive index and optical absorption", "method": {"name": "r²SCAN+rVV10 by independent particles, moved to HSE06's gap, without excitons, local fields, phonons or spin–orbit coupling", "program": "dft", "known_error": "In our tests on 54 crystals with direct gaps over 1.2 eV, it missed the refractive index measured below the gap by 3% on average, while Abbe numbers were about a quarter too high, and absorption near the edge was often only half the measured."}, "notes": ["The onsets share the error of HSE06's gap. In our tests on 80 compounds of Cu or Ag, HSE06 missed the measured gap by 0.35 eV on average, and was usually too narrow.", "The remaining notes are on the crystal's structure and ground state.", "r²SCAN+rVV10 puts Cu's and Ag's filled d levels too high, so such a compound's gap is typically 0.6 to 1.1 eV too narrow, and can close."], "caution": "Some of these results are doubtful; see the notes after them.", "values": {"refractive_index_at_long_wavelengths": 3.2, "electronic_permittivity": 10.2, "refractive_index_at_589_nm": 3.85, "refractive_index_at_589_nm_by_polarisation": {"across c": 3.79, "along c": 3.98}, "birefringence_at_long_wavelengths": 0.004, "birefringence_at_589_nm": 0.194, "abbe_number": null, "onset_of_direct_absorption_at_1_per_μm_eV": 0.86, "onset_above_band_gap_eV": 0.02, "onset_of_direct_absorption_at_10_per_μm_eV": 1.85, "direct_absorption_at_589_nm_per_μm": 25, "efficiency_of_an_ideal_solar_cell_0.5_μm_thick_by_direct_absorption_percent": 26.1}, "structure": {"cell": {"a": 5.935, "c": 11.111}, "sites": [["Ag", "2a", 0, 0, 0], ["Ag", "2c", 0, 0.5, 0.25], ["Au", "2b", 0, 0, 0.5], ["P", "2d", 0, 0.5, 0.75], ["Se", "8g", 0.2172, 0.2775, 0.6348]], "relaxed_in": "r²SCAN+rVV10", "starting_structure": "a calculated one from the Alexandria database"}, "ground_state": {"method": "r²SCAN+rVV10", "program": "dft", "energy_above_hull_meV_per_atom": 106, "magnetic_order": "none"}, "notes_on_the_results": {"notes": ["Every transition is moved up by 0.60 eV, which makes the least direct gap 0.84 eV, as in HSE06. That is also its band gap.", "The transition across r²SCAN+rVV10's least direct gap, at Γ, is allowed: its Kane energy 2|p|²/m is 3.94 eV, as a mean over polarisations (5.9 across c and 0.00 along c). That is summed over the 2 transitions within about 0.03 eV of the lowest.", "Some polarisation reaches 1 per μm at 0.85 eV, and at 1.07 eV all of them do, a spread of 0.23 eV. By axis, it is first reached at 0.85 eV across c and 1.07 eV along c.", "Up to 8 eV, the mean ε₂, smoothed by 0.1 eV, has peaks of 9.4 at 2.2 eV, 11 at 3.7 eV, 6.6 at 5.7 eV and 6.6 at 6.7 eV.", "Light of 589 nm lies above the direct gap, so the index there is the real part of a complex one, which we haven't tested and which can change fast with the wavelength. The mean index doesn't rise from 656 nm to 486, where it is 3.73 and 2.65, so it has no Abbe number.", "Sunlight (AM1.5G) offers 52.5 mA/cm² above the band gap of 0.84 eV, of which a film 500 nm thick on a mirror, with no reflection at its front, absorbs 51.2. With only the radiative loss of a perfect absorber with that gap, a film's efficiency would be 26.1%. That is as uncertain as the absorption near the edge.", "The shift exceeds the gap that it corrects, so the strength of the absorption near the edge is uncertain. Local fields, which are strong in a molecule or a molecular ion, would lower the index most along its bonds, and can halve the birefringence. If p, d or f levels of Au form a band edge, spin–orbit coupling mixes them, which can shrink the spread between polarisations.", "Spin–orbit coupling, which is left out, narrows the least direct gap by 0.07 eV, and may move the onsets by as much."]}, "run_times": {"this_property": ["HSE06 single point with band energies, 2 runs (8 atoms, 75 k-points): 39 s (bands at 3 k-points) and 41 s (bands at 5 k-points) on 16 vCPUs (AMD EPYC).", "HSE06 single point (8 atoms, 75 k-points): 48 s on 16 vCPUs (AMD EPYC).", "r²SCAN+rVV10 single point with independent-particle optics, 2 runs (8 atoms, 200 k-points): 39 s (1 k-point for the optics, 11 empty bands) and 8.7 min (37 empty bands, k·p interpolation between the k-points) on 4 vCPUs (AMD EPYC).", "Together these used 72 vCPU-minutes."]}}